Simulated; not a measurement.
{"what": "The passage of one Cr atom through monolayer 1H-WSe₂ with no defect, at 6% biaxial tension.", "series": ["Metals through monolayer 1H-WSe₂ with no defect, at 6% biaxial tension (the metal changes)", "Cr through monolayer 1H-WSe₂ with no defect, under biaxial tension (the strain changes)"], "method": "Plane-wave PAW DFT in our DFT code, with a smooth cutoff about 480 eV, Gaussian smearing of 0.01 eV, a dipole correction and a search for lower electronic states at each minimum and top. Structures, and every value that names no other method, are from r²SCAN+rVV10 on Γ alone, at its own lattice constant. The values of HSE06+rVV10, rev-vdW-DF2, RPBE are single points at those structures, and not their own minima or saddles. HSE06's rVV10 has our DFT code's own fitted damping. RPBE has no dispersion. Each value under energies includes the change that r²SCAN+rVV10 gave on a Γ-centred 3×3 k-mesh. The periodic cell is neutral, with one guest, and the sheet free-standing, with no substrate, metal film or field. Energies are static, with no zero-point or thermal terms, and with collinear spin and no spin–orbit coupling.", "search": "The learned potential PET-MAD-S 1.6 proposed the structures: it dropped the atom on up to ten spots of each face (or of one, where they're alike) and put it at 16 random places in the sheet, all within 2.6 Å of the cell's middle, and relaxed 15 ways through, of which 1 had its minima relaxed in DFT. The minima and tops given here were then relaxed in r²SCAN+rVV10, with every atom free and the cell fixed, the tops by a climbing elastic band. The atom was also dropped on any of the usual sites that those lacked in r²SCAN+rVV10 itself. The path is the lowest over all those hops, which may be joined through copies by symmetry. Hops that looked far lower than the highest weren't climbed. No path was tried on which the atom stays behind in place of one of the sheet's, so a lower route may exist.", "lab_check": "The barriers are unchecked, as we found no measured one for a metal's passage through a known opening. Against related measurements, mostly on supported sheets or bulk crystals, r²SCAN+rVV10 missed two of our marks. Taking a top under the free atom's energy plus 0.3 eV as passable, it gave 4 of 5 reported outcomes (3 of them inferred with DFT's help), but not the only one that was blocked, Au at bilayer silica. For K on graphene it gave a binding 46% (0.46 eV) stronger, and a height just over 7% lower, than those on graphite, against marks of 25% and 7%. It met our marks on 6 bond lengths in graphene's holes (1.2% off on average; 4 are EXAFS fits of N-doped carbon powders) and on adatoms' sites and magnetism (5 of 6 right, but not Co's site).", "known_errors": "The search can miss a lower path or minimum. A second one, with other random starts and twice the effort, moved 5 of 58 random cases' barriers by over 0.1 eV: one down by 0.4 eV (53%), and four up by 8 to 14%. Another learned potential led DFT to a barrier over 0.1 eV lower in 2 of 27 (by 4 to 5%), and to such a deeper minimum in 1 of 28 (by 7% of its binding). Cells about twice as large moved 10 barriers by 0.05 eV on average (1.5% of their mean, but 45% of the smallest), and their binding energies by up to 7%, though the cases that depend most on the k-mesh weren't among them. In 4 cases VASP, on the same structures, differed by up to 0.02 eV in the barrier (at most 8%) and up to 0.13 eV in the binding energy (29% of that one).", "definitions": "A minimum counts if the guest has pulled none of the sheet's atoms from its place, or else only where no other was found. A landing is the lowest such one that an atom dropped from that side relaxed into, which can lie within the sheet, or at which the proposed paths stopped at over 2.2 Å from the middle on that side, if the way from there has the same top. A barrier is the path's top over that landing, so it leaves out the energy to get away again afterwards. The binding energy is the free atom's and the empty sheet's, less that of the deepest minimum that counts, which needn't lie on the path. A height is over the sheet's middle plane, as that lies about the atom. The solid metal is antiferromagnetic bcc Cr.", "doubts": ["Some of these results are doubtful; see the notes after them."], "empty_sheet": {"cell": "W27Se54", "unstrained_lattice_constant_A": 3.299, "faces_are_alike": true, "widest_straight_channel_radius_to_the_nuclei_A": 2.02, "cell_moment_muB": {"r²SCAN+rVV10": 0.0, "HSE06+rVV10": 0.0, "rev-vdW-DF2": 0.0, "RPBE": 0.0}, "highest_filled_and_lowest_empty_level_from_the_upper_vacuum_eV": {"r²SCAN+rVV10": [-5.33, -4.56], "HSE06+rVV10": [-5.57, -4.47]}}, "free_atom_moment_muB": {"r²SCAN+rVV10": 6.0, "HSE06+rVV10": 6.0, "rev-vdW-DF2": 6.0, "RPBE": 6.0}, "outcome": "A trap lies on the path, out of which the atom has to climb about 1.2 eV in r²SCAN+rVV10, more than the barrier from above.", "energies": {"barrier_from_above_eV": {"r²SCAN+rVV10": 0.87, "HSE06+rVV10": 1.08, "rev-vdW-DF2": 0.4, "RPBE": 0.62}, "binding_energy_eV": {"r²SCAN+rVV10": 1.8, "HSE06+rVV10": 1.41, "rev-vdW-DF2": 2.33, "RPBE": 1.4}, "top_over_the_free_atom_eV": {"r²SCAN+rVV10": -0.47, "HSE06+rVV10": -0.31, "rev-vdW-DF2": -0.83, "RPBE": -0.02}, "top_over_the_deepest_minimum_eV": {"r²SCAN+rVV10": 1.33, "HSE06+rVV10": 1.1, "rev-vdW-DF2": 1.5, "RPBE": 1.38}, "deepest_minimum_over_the_solid_metal_eV": {"r²SCAN+rVV10": 1.95}, "top_over_the_solid_metal_eV": {"r²SCAN+rVV10": 3.28}}, "agreement": {"barrier_from_above": "The 4 functionals span 0.68 eV (78% of r²SCAN+rVV10's value), and agree on the sign.", "binding_energy": "The 4 functionals span 0.93 eV (52% of r²SCAN+rVV10's value), and agree on the sign.", "top_over_the_free_atom": "The 4 functionals span 0.81 eV (172% of r²SCAN+rVV10's value), and agree on the sign."}, "landing_from_above": {"height_A": 2.92, "nearest_neighbours_A": {"Se": [2.51, 2.51, 2.51], "W": [2.91]}, "guest_hirshfeld_moment_muB": 4.36, "guest_bader_charge_e": 0.85, "largest_move_of_a_sheet_atom_A": 0.1, "cell_moment_muB": {"r²SCAN+rVV10": 4.0, "HSE06+rVV10": 4.0, "rev-vdW-DF2": 4.0, "RPBE": 4.0}, "about_the_moments": "On the finer k-mesh r²SCAN+rVV10 gives the cell 4.44 μB, so these moments, and the splitting of any levels, come partly from the coarser one.", "highest_filled_and_lowest_empty_level_from_the_upper_vacuum_eV": {"r²SCAN+rVV10": [-4.37, -4.26], "HSE06+rVV10": [-4.5, -4.19]}}, "deepest_minimum": {"height_A": -0.0, "nearest_neighbours_A": {"W": [2.42, 2.42, 2.42], "Se": [2.53, 2.54, 2.54, 2.54, 2.58, 2.58]}, "guest_hirshfeld_moment_muB": 1.5, "guest_bader_charge_e": 0.81, "largest_move_of_a_sheet_atom_A": 0.42, "cell_moment_muB": {"r²SCAN+rVV10": 2.0, "HSE06+rVV10": 2.0, "rev-vdW-DF2": 2.0, "RPBE": 2.0}, "highest_filled_and_lowest_empty_level_from_the_upper_vacuum_eV": {"r²SCAN+rVV10": [-4.84, -4.54], "HSE06+rVV10": [-5.13, -4.47]}}, "top_of_the_path": {"height_A": 1.45, "nearest_neighbours_A": {"Se": [2.32, 2.35, 2.35], "W": [2.62, 2.62, 2.77]}, "guest_hirshfeld_moment_muB": 3.3, "guest_bader_charge_e": 0.74, "largest_move_of_a_sheet_atom_A": 0.43, "cell_moment_muB": {"r²SCAN+rVV10": 2.0, "HSE06+rVV10": 4.0, "rev-vdW-DF2": 2.0, "RPBE": 2.0}, "highest_filled_and_lowest_empty_level_from_the_upper_vacuum_eV": {"r²SCAN+rVV10": [-5.09, -4.55], "HSE06+rVV10": [-5.39, -4.37]}, "energy_of_bending_the_sheet_alone_eV": 1.78}, "path": {"about": "From above to below, in r²SCAN+rVV10, without the finer mesh. Energies count from the landing from above, and the images' include the smearing's entropy.", "steps": [{"minimum_eV": 0.0, "height_A": 2.92, "nearest_neighbours_A": {"Se": [2.51, 2.51, 2.51], "W": [2.91]}}, {"hop": "climbed", "top_eV": 0.93, "images_height_A": [2.92, 3.17, 3.18, 2.92, 2.14, 1.45, 1.02, 0.22, -0.0], "images_eV": [0.0, 0.32, 0.39, 0.29, 0.61, 0.93, 0.7, -0.17, -0.32], "images_cell_moment_muB": [4.0, 4.0, 4.0, 4.0, 4.0, 4.0, 2.0, 2.0, 2.0], "its_dips_relaxed": [{"minimum_eV": 0.28, "height_A": 3.02, "nearest_neighbours_A": {"Se": [2.52, 2.52, 2.53]}}]}, {"minimum_eV": -0.32, "height_A": -0.0, "nearest_neighbours_A": {"W": [2.42, 2.42, 2.42], "Se": [2.53, 2.54, 2.54, 2.54, 2.58, 2.58]}}, {"hop": "a copy of another by symmetry", "top_eV": 0.93, "images_height_A": [0.0, -0.22, -1.02, -1.45, -2.14, -2.92, -3.18, -3.17, -2.92], "images_eV": [-0.32, -0.17, 0.7, 0.93, 0.61, 0.29, 0.39, 0.32, 0.0], "images_cell_moment_muB": [2.0, 2.0, 2.0, 4.0, 4.0, 4.0, 4.0, 4.0, 4.0], "its_dips_relaxed": [{"minimum_eV": 0.28, "height_A": -3.02, "nearest_neighbours_A": {"Se": [2.52, 2.52, 2.53]}}]}, {"minimum_eV": 0.0, "height_A": -2.92, "nearest_neighbours_A": {"Se": [2.51, 2.51, 2.51], "W": [2.91]}}]}, "structures": {"about": "Cartesian positions in Å, from r²SCAN+rVV10, of the guest and of 24 of the sheet's atoms about its way.", "cell": [[15.737, 9.086, 0.0], [-15.737, 9.086, 0.0], [0.0, 0.0, 17.0]], "empty": ["W 5.25 -1.01 0.00", "W 3.50 2.02 0.00", "Se 5.25 1.01 1.60", "Se 5.25 1.01 -1.60", "W 0.00 2.02 0.00", "Se 1.75 1.01 1.60", "Se 1.75 1.01 -1.60", "Se 0.00 4.04 1.60", "Se 0.00 4.04 -1.60", "W 1.75 5.05 0.00", "Se 3.50 4.04 1.60", "Se 3.50 4.04 -1.60", "W 0.00 -4.04 0.00", "W -1.75 -1.01 0.00", "Se 0.00 -2.02 1.60", "Se 0.00 -2.02 -1.60", "W 1.75 -1.01 0.00", "Se 3.50 -2.02 1.60", "Se 3.50 -2.02 -1.60", "Se -3.50 -2.02 1.60", "Se -3.50 -2.02 -1.60", "W -3.50 2.02 0.00", "Se -1.75 1.01 1.60", "Se -1.75 1.01 -1.60"], "landing_from_above": ["Cr 0.00 2.02 2.97", "W 5.24 -1.01 0.00", "W 3.54 2.04 0.01", "Se 5.28 1.01 1.60", "Se 5.25 1.01 -1.60", "W 0.00 2.02 0.06", "Se 1.83 0.96 1.62", "Se 1.75 1.01 -1.54", "Se 0.00 4.14 1.62", "Se 0.00 4.04 -1.54", "W 1.79 5.07 0.01", "Se 3.53 4.05 1.61", "Se 3.51 4.05 -1.60", "W 0.00 -4.05 0.00", "W -1.75 -1.06 0.01", "Se 0.00 -2.05 1.61", "Se 0.00 -2.04 -1.60", "W 1.75 -1.06 0.01", "Se 3.51 -2.05 1.60", "Se 3.50 -2.03 -1.60", "Se -3.51 -2.05 1.60", "Se -3.50 -2.03 -1.60", "W -3.54 2.04 0.01", "Se -1.83 0.96 1.62", "Se -1.75 1.01 -1.54"], "deepest_minimum": ["Cr -0.02 -0.01 0.00", "W 5.31 -1.06 0.00", "W 3.53 2.04 0.00", "Se 5.26 0.99 1.60", "Se 5.26 0.99 -1.60", "W 0.04 2.41 0.01", "Se 1.76 1.03 1.55", "Se 1.77 1.02 -1.55", "Se 0.01 4.24 1.69", "Se 0.01 4.24 -1.68", "W 1.74 5.13 0.00", "Se 3.49 4.06 1.60", "Se 3.49 4.06 -1.60", "W 0.00 -4.06 0.00", "W -2.11 -1.22 0.00", "Se -0.04 -2.01 1.56", "Se -0.03 -2.01 -1.56", "W 2.10 -1.17 -0.01", "Se 3.67 -2.11 1.68", "Se 3.68 -2.11 -1.69", "Se -3.70 -2.14 1.69", "Se -3.70 -2.14 -1.69", "W -3.52 2.03 0.00", "Se -1.76 0.98 1.56", "Se -1.76 0.97 -1.56"], "top_of_the_path": ["Cr 0.06 0.03 1.62", "W 5.28 -1.03 0.01", "W 3.60 2.08 0.04", "Se 5.35 1.01 1.60", "Se 5.25 1.00 -1.60", "W -0.04 2.24 0.21", "Se 2.06 1.19 1.84", "Se 1.71 0.99 -1.32", "Se -0.01 4.25 1.71", "Se 0.00 4.07 -1.58", "W 1.75 5.09 0.01", "Se 3.55 4.12 1.60", "Se 3.49 4.04 -1.60", "W 0.00 -4.13 0.02", "W -1.94 -1.12 0.09", "Se -0.04 -2.31 1.77", "Se 0.01 -2.00 -1.41", "W 1.93 -1.15 0.21", "Se 3.67 -2.13 1.71", "Se 3.53 -2.04 -1.58", "Se -3.65 -2.11 1.65", "Se -3.56 -2.05 -1.62", "W -3.58 2.06 0.02", "Se -2.02 1.12 1.77", "Se -1.73 1.01 -1.41"]}, "notes_on_the_results": {"doubts": ["The top is a crossing of two electronic states, and not a smooth saddle. Other functionals would put that crossing elsewhere, so their single points there are probably too low."]}, "run_times": ["relaxation with r²SCAN+rVV10 in our DFT code (3 atoms): 8 s on 8 vCPUs (AMD EPYC).", "starting structures, relaxed by the learned potential PET-MAD-S 1.6 (81 atoms): 40 s on 4 vCPUs (AMD EPYC).", "r²SCAN+rVV10 relaxations in our DFT code, with searches for lower electronic states, 9 runs (81 to 82 atoms): 154 to 2,378 s each on 16 vCPUs (AMD EPYC, AMD EPYC 9755, Intel Xeon).", "a search for resting places and paths, by the learned potential PET-MAD-S 1.6 (82 atoms): 877 s on 8 vCPUs (AMD EPYC).", "r²SCAN+rVV10 climbing elastic band in our DFT code, with a search for lower electronic states at its top (82 atoms): 2,884 s on 16 vCPUs (AMD EPYC).", "single points in our DFT code, with searches for lower electronic states, by r²SCAN+rVV10, rev-vdW-DF2, RPBE, 5 runs (1 to 82 atoms): 35 to 1,889 s each on 16 vCPUs (AMD EPYC, Intel Xeon).", "HSE06+rVV10 single point in our DFT code, started from r²SCAN+rVV10's, with searches for lower electronic states, 3 runs (82 atoms): 77 to 88 s each on one H100.", "single points in our DFT code, with searches for lower electronic states, by r²SCAN+rVV10 (81 atoms): 366 s on 16 vCPUs (Intel Xeon).", "HSE06+rVV10 single point in our DFT code, started from r²SCAN+rVV10's, with searches for lower electronic states, 2 runs (1 to 81 atoms): 17 to 46 s each on one H200.", "r²SCAN+rVV10 relaxation of the solid metal in our DFT code (2 atoms): 10 s on 8 vCPUs (AMD EPYC)."]}